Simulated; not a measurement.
{"formula": "Ni3Au2Ga2", "space_group": "R-3m", "property": "orbital make-up of the electronic states", "method": {"name": "r²SCAN, with Löwdin's projections of the states", "program": "our DFT code", "known_error": "In our tests on 61 crystals, our DFT code and VASP agreed within 0.05 eV on a centre and 1 point on a share nine times in ten, but another choice of orbitals often changes a share by 10 to 60% of itself, and typically moves a centre by 0.1 eV, or by 0.3 for an early metal's d and 0.7 for a metal's p."}, "notes": ["Our DFT code projects the states on free atoms' orbitals, made orthogonal by Löwdin's method, and our own script averages over energy, so counts and shares are approximate.", "A shell's centre is the mean energy of the middle 80% of its filled states, over all its element's atoms, and its marks are the means around their 10% and 90% points. Its count includes its share of the bonds, so a formally empty shell has one too.", "Energies are from the Fermi level, and states are counted down to −12 eV, or −17 for Ga 4s and Ga 4p. A shell may have gaps between its marks, so its centre is a mean and needn't be a level. Weight in a distant band can pull a mark far out, and the centre too.", "Densities of states are of both spins, and are converged to about 5%, except beside narrow peaks and in dips. Those at the Fermi level are averaged over about 0.1 eV, so beside a steep edge they take in its tail.", "The rest of the states lies in shells that aren't named, such as most elements' outer s, or in no orbital, as between the atoms. Most metals' empty p shells aren't projected on, so their neighbours' counts and shares take in part of that weight.", "These states are calculated without spin–orbit coupling, which would split Au 5d."], "values": {"filled_shells": {"Ni 3d": {"electrons_per_atom": 8.9, "centre_eV": -1.71, "lower_mark_eV": -3.7, "upper_mark_eV": -0.7}, "Au 5d": {"electrons_per_atom": 9.6, "centre_eV": -4.74, "lower_mark_eV": -6.2, "upper_mark_eV": -2.3}, "Ga 4s": {"electrons_per_atom": 1.3, "centre_eV": -7.27, "lower_mark_eV": -9.8, "upper_mark_eV": -2.7}, "Ga 4p": {"electrons_per_atom": 2.5, "centre_eV": -4.15, "lower_mark_eV": -7.8, "upper_mark_eV": -1.1}}, "states_at_the_fermi_level_per_eV_per_atom": 0.54, "mean_states_per_eV_per_atom_in_ranges_from_the_fermi_level": {"−1.5 to 0 eV": 1.44, "−0.3 to 0 eV": 0.6, "0 to 0.3 eV": 0.48, "0 to 1.5 eV": 0.33}, "shares_at_the_fermi_level_percent": {"Ni 3d": 53, "Ga 4p": 20, "Au 5d": 7, "Ga 4s": 5, "the rest": 16}, "states_at_the_fermi_level_per_eV_per_atom_of_its_element": {"Ni 3d": 0.67, "Au 5d": 0.13, "Ga 4s": 0.088, "Ga 4p": 0.37}}, "structure": {"cell": {"a": 4.081, "c": 20.245}, "sites": [["Ni", "3a", 0, 0, 0], ["Ni", "6c", 0, 0, 0.2665], ["Au", "6c", 0, 0, 0.1294], ["Ga", "6c", 0, 0, 0.3872]], "relaxed_in": "r²SCAN", "starting_structure": "a calculated one from the Alexandria database"}, "ground_state": {"method": "r²SCAN", "program": "our DFT code", "energy_above_hull_meV_per_atom": 81, "magnetic_order": "none"}, "notes_on_the_results": {"notes": ["Within 1.5 eV of the Fermi level the density of states, per eV and atom and averaged over about 0.1 eV, is highest (2.66) at −1.35 eV. It stays above half of that from −1.93 to −0.88 eV, which reaches beyond those 1.5 eV. Within 1.5 eV of the Fermi level it is lowest (0.23) at the upper end of that range."]}, "run_times": {"this_property": ["Our DFT code, r²SCAN single point with density of states (7 atoms, 10×10×10 k-mesh, 19×19×19 k-mesh for the density of states): 27 s on 16 vCPUs (AMD EPYC)."]}}